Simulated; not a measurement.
{"step": "Co(CH2CHCH2)(CO)3* → Co(CH2CHCH2)(CO)2* + CO*", "covered_by": "N(CH3)2*, 4 in the cell, or 2.6 a nm²", "face": "CoSi(100)", "about": "Part of a network of reactions for the thermal atomic layer deposition of CoSi on itself. The slab was cut from the crystal at rev-vdW-DF2's lattice (a = 4.419 Å), and is 7.5 Å thick, with its lowest 50% of atoms held and Co and Si outermost. In rev-vdW-DF2 it had the lowest surface energy, by only 1 to 3%, of 29 endings of 6 low-index faces that aren't polar, each in its smallest cell, at chemical potentials midway between those of the film's equilibria with its two neighbouring solids. In rev-vdW-DF2's tests of this slab with Cl, CO and an adatom, a finer k-mesh than the energies' moved an energy of adsorption by up to 0.008 eV (0.5%), a wider cell (where the site was the same) by 0.005 eV (0.3%), and more held layers by 0.01 eV (0.7%), where the percentages are of those energies' mean size. The clean slab has no moment in rev-vdW-DF2, but r²SCAN+rVV10 has a magnetic state that is 20 meV an atom lower, which isn't used.", "method": "Plane-wave PAW DFT in our DFT code. rev-vdW-DF2 made the structures and vibrations, from starts that learned potentials proposed, and r²SCAN+rVV10, optB88-vdW and RPBE are single points on those structures. optB88-vdW is close kin to rev-vdW-DF2, so their agreement shows little. RPBE has no dispersion, so it binds large fragments too weakly, to the slab and to each other. A star marks what is adsorbed. Energies are electronic, with no zero-point energy unless they say so. PET-MAD ran with D3 dispersion. The slab is Co64Si64, with its lowest 64 atoms held, in a cell of 1.56 nm² by 25 Å, with a dipole correction. Its k-mesh is 2×2 shifted for structures and 2×2 shifted for energies, which are extrapolated from a Gaussian smearing of 0.2 eV. Each energy had a search for lower electronic states. rev-vdW-DF2's also tested for a magnet, and the other methods have spin only where it found one. In a bond or a structure the slab's atoms are marked (s) and the layer's (l), and z is from the slab's highest atom under the layer alone. Atoms count as bonded within 1.22 times the sum of their covalent radii plus 0.1 Å, and hollows of different stacking aren't told apart. Wavenumbers are with the slab held still, so by the reduced mass the stretch of a bond to one of its atoms is too low, by up to about half where that atom is much the lighter. The layer is held still too, so the stretch of a heavy atom's bond to one of its light atoms can be several times too low. The layer's copies are spectators, and whatever the equation names is added to them. Every structure has that same count, which stay whole on the slab but are arranged anew, and its energy is taken against the layer alone, as its own search arranged it, which needn't be the lowest way. What is added can squeeze the spectators into the rest of a small cell, which can cost more than on a wide face at this coverage. Only a metal atom that is added, bare or in a complex, may bond to spectators, and not if one of its ligands is their like. Any other bond to one counts as another species, and so as another step. Whether such a layer would form, or last at a process's temperature, isn't tested here. Each reactant and product is at its lowest found, in a cell of its own with the whole layer. But Co(CH2CHCH2)(CO)3* was sought by landing the free molecule, so a lower form may lie behind a barrier. A path may pass through such a form, and the values still count from the given one.", "the_layer_alone_in_rev-vdW-DF2": {"copies_by_their_bonds": {"N to 1 Co and 1 Si": 4}}, "search": "The learned potential PET-MAD began 18 scans and 40 guesses with the bonds half made, tried tops in 112 further arrangements of the spectators, and refined the lowest. DFT tried 3 of its lowest paths, and a lower one may exist. Moves between sites, of the spectators too, are taken to be faster than the step.", "known_errors": ["Against 15 barriers of small molecules on Ru, Rh, Ir and NiAl, derived from measurements (three are those of functionals that match molecular beams, one of them RPBE), the mean absolute error was 0.41 eV (46% of the mean size) in rev-vdW-DF2, 0.50 (55%) in r²SCAN+rVV10, 0.35 (39%) in optB88-vdW and 0.16 (18%) in RPBE. On average rev-vdW-DF2 put the 7 from the gas 0.56 eV (77%) too low, the 5 splittings on the surface 0.29 eV (31%) too low and the 3 recombinations 0.28 eV (22%) too high. In rev-vdW-DF2, 29 differences between them of over 0.2 eV (0.87 on average) were 58% off, and 86% had the right sign. So rev-vdW-DF2 missed our pass mark (0.2 eV and 25%, with differences under 50% off and 85% right in sign). RPBE met it. Trends between faces are barely tested. No measured case had a halogen, a precursor or a large ligand, or was on Mo or a silicide.", "In all 26 whole reactions that were checked against tabulated enthalpies (of metal halides, carbonyls and RuO₄), all four methods put the way from the gaseous precursor to the film too far uphill, by a mean 1.6 to 1.9 eV a molecule (47% to 57% of the mean size). Their spread doesn't show this error, and how it's shared among the steps is unknown.", "That check is of clean faces. Among spectators only two values were checked, water's binding among O on Ru and CO's barrier to burning among O on Rh (with 0.44 of a layer, against the measured 0.5), and the mean absolute error was 0.18 eV (20% of the mean size) in rev-vdW-DF2, 0.33 (37%) in r²SCAN+rVV10, 0.18 (21%) in optB88-vdW and 0.27 (30%) in RPBE. These are too few for a pass.", "A lower arrangement may exist. A fragment that is no step's reactant has seldom had such a start.", "Of 161 random states and tops on covered faces, a search twice as long from another seed found one lower by over 0.1 eV for 29 (18%), by 1.12 eV at most, and only a higher one for 25. It found one for 1 of the 2 that had none.", "In 14 random cases with no spin in the narrower cells, VASP's r²SCAN+rVV10 gave the saddles' heights over their two ends within 0.008 eV of this program's on average (1.0% of their mean size), and 0.04 eV at worst."], "outcome": "The top is a saddle that was converged on DFT's forces, with a negative curvature along its mode. DFT relaxations from its two sides gave the structures before and after it. Those could stop at 0.05 eV/Å, so either may be a shelf and no true minimum.", "top_above_the_reactants_eV": {"covered": {"rev-vdW-DF2": 0.15, "optB88-vdW": 0.12, "RPBE": 0.12}, "clean": {"rev-vdW-DF2": 0.36, "r²SCAN+rVV10": 0.41, "optB88-vdW": 0.27, "RPBE": 0.05}}, "top_above_the_free_molecule_eV": {"covered": {"rev-vdW-DF2": -1.41, "r²SCAN+rVV10": -1.64, "optB88-vdW": -1.5, "RPBE": 0.73, "range": "2.37 eV, 180% of their mean size (0.23 eV without RPBE)", "signs": "differ, but only by RPBE's"}, "clean": {"rev-vdW-DF2": -1.65, "r²SCAN+rVV10": -1.93, "optB88-vdW": -1.68, "RPBE": -0.12}}, "rise_of_the_top_from_the_clean_face_eV": {"rev-vdW-DF2": 0.24, "r²SCAN+rVV10": 0.29, "optB88-vdW": 0.17, "RPBE": 0.85, "range": "0.68 eV, 175% of their mean size (0.12 eV without RPBE)", "signs": "agree"}, "entrance": "PET-MAD pressed the molecule through the layer onto the slab and lifted it off in several ways, and DFT relaxed only the highest point of the lowest one or two, with the height of its centre held and springs that keep its bonds from stretching far, which can raise it. A point whose layer then moved by over 0.8 Å is passed over, so the easiest way in may be lower. It lay 4.9 Å from the slab, and at -0.13 eV against the free molecule in rev-vdW-DF2. So no clear barrier over the gas was seen, but the potential may hide one further in. The layer moved by up to 0.3 Å in that relaxation, so a point further in may lie higher.", "rates": {"about": "By transition-state theory, at kT/h over the highest in free energy of the top and the two sides, with no tunnelling, diffusion or count of equivalent paths. Where two fragments meet, a constant is per site, and is to be multiplied by both coverages. The adsorbate's atoms vibrate harmonically on a rigid slab, with imaginary modes and those under 50 cm⁻¹ raised to that, which understates the entropy of what is loosely bound. They leave out the layer's own vibrations and the entropy of its arrangements. The products apart have no energy here, so no rise to them is counted.", "°C": [200, 300, 400], "forward": {"rev-vdW-DF2_zero_point_change_to_the_top_eV": -0.03, "rev-vdW-DF2_prefactor_over_the_top_at_300_°C_per_s": "1.4e+13", "log10_rate_constant_per_s": {"rev-vdW-DF2": [11.8, 12.1, 12.3], "r²SCAN+rVV10": [10.1, 10.7, 11.1], "optB88-vdW": [12.1, 12.4, 12.5], "RPBE": [12.2, 12.4, 12.5], "range": [2.1, 1.7, 1.4], "range_without_RPBE": [2.0, 1.7, 1.4]}}, "from_the_gas": {"about": "Of an ideal gas that is trapped at every collision, and then either leaves or takes this step, on 15 sites a nm². It assumes a free way to where the path begins, which may be a ready hole in the layer, so the real chance may be orders of magnitude lower.", "collisions_per_site_and_s_at_10_Pa": [6000.0, 5400.0, 5000.0], "log10_chance_per_collision_if_the_way_in_is_free": {"rev-vdW-DF2": [0.0, 0.0, 0.0], "r²SCAN+rVV10": [0.0, 0.0, 0.0], "optB88-vdW": [0.0, 0.0, 0.0], "RPBE": [-14.2, -12.7, -11.7], "range": [14.2, 12.7, 11.7], "range_without_RPBE": [0.0, 0.0, 0.0]}}}, "in_rev-vdW-DF2": {"apart": {"Co(CH2CHCH2)(CO)3*": "Co to 1 Co and 1 Si; C to 1 Co; C to 1 Co and 1 Si; O to 1 Co"}, "along_the_path": {"before": {"eV_against_the_top_on_the_structures_mesh": -0.15, "parting_Co1–C14_Å": 1.9, "bonded": "Co to 1 Co and 1 Si; C to 1 Co; C to 1 Co and 1 Si; O to 1 Co"}, "top": {"eV_against_the_top_on_the_structures_mesh": 0.0, "parting_Co1–C14_Å": 2.04, "bonded": "Co to 1 Co and 1 Si; C to 1 Co; C to 1 Co and 1 Si"}, "after": {"eV_against_the_top_on_the_structures_mesh": -1.17, "parting_Co1–C14_Å": 3.27, "bonded": "Co to 1 Co and 1 Si; C to 1 Co (×2)"}}, "at_the_top": {"bonds_to_the_slab_Å": {"Co1–Si(s)": [2.35], "Co1–Co(s)": [2.63], "C10–Co(s)": [1.81], "C14–Co(s)": [1.96], "C14–Si(s)": [2.21]}, "own_bonds_Å": {"Co1–C2": 2.12, "Co1–C5": 2.05, "C2–C5": 1.41, "Co1–C7": 2.13, "C5–C7": 1.41, "Co1–C10": 2.11, "C10–O11": 1.19, "Co1–C12": 1.74, "C12–O13": 1.16, "Co1–C14": 2.04, "C14–O15": 1.21}, "bader_charge_e": -0.87, "bader_charges_e": {"Co1": 0.5, "C2": -0.11, "C5": -0.07, "C7": -0.15, "C10": 0.69, "O11": -1.14, "C12": 0.91, "O13": -1.14, "C14": 0.51, "O15": -1.09}, "work_function_eV": {"the_layer_alone": 3.68, "with_it": 3.83}, "wavenumbers_cm-1": "148i 44 53 73 89 91 110 121 143 171 173 225 263 321 326 347 358 375 390 413 457 490 514 531 550 746 785 881 912 943 990 1016 1209 1227 1393 1459 1499 1610 1751 1957 3044 3048 3084 3137 3151", "to_the_nearest_spectators_Å": ["H8–H(l) 2.15", "O15–H(l) 2.63", "O15–H(l) 2.92"], "structure_Å": "Co1 0.00 0.00 2.11; C2 -0.15 0.46 4.18; H3 -0.30 -0.36 4.89; H4 -0.90 1.25 4.20; C5 1.15 0.68 3.67; H6 1.95 0.00 3.96; C7 1.35 1.57 2.60; H8 0.76 2.48 2.51; H9 2.33 1.59 2.12; C10 1.60 -1.34 1.78; O11 2.13 -1.96 2.64; C12 -1.07 -1.33 2.48; O13 -1.76 -2.19 2.82; C14 -1.39 1.41 1.62; O15 -2.16 1.94 2.39; Si(s) -0.77 0.17 -0.10; Co(s) 1.39 -0.86 0.04; Co(s) -1.72 2.29 -0.09; H(l) 0.70 4.59 2.94; H(l) -3.26 4.20 3.16; H(l) -4.96 1.39 1.77"}}, "notes": ["On the clean face, the Co–C distance is already 2.38 Å in the minimum before the saddle, which is past what counts as a bond.", "In RPBE the reactant lies above the free molecule at this structure, so barriers and rates from that state mean little there."], "doubts": ["Some of these results are doubtful; see the notes after them."], "notes_on_the_results": {"doubts": ["In rev-vdW-DF2 2 of 5 starts of Co(CH2CHCH2)(CO)3* didn't stay as they were. The lowest of those became Co(CH2CHCH2)(CO)2* + CO*, 0.18 eV above the given state, which may be short-lived.", "Co(CH2CHCH2)(CO)3* on the clean face has a moment, but r²SCAN+rVV10 would make the whole slab a magnet. So that method ran without spin, and its energy includes rev-vdW-DF2's change with spin, of -0.00 eV.", "In rev-vdW-DF2 2 of 6 starts of Co(CH2CHCH2)(CO)3* on the clean face didn't stay as they were. The lowest of those became Co(CH2CHCH2)(CO)2* + CO*, 0.00 eV below the given state, which may be short-lived."]}, "run_times": ["a search for a fragment's layers with the learned potential PET-MAD (218 atoms): 4,322 s on 16 vCPUs (AMD EPYC).", "anneals by molecular dynamics, and relaxations with a learned potential, and not DFT (164 atoms): 59 s on one shared H100.", "relaxations with a learned potential, and not DFT (164 atoms): 1 s on one shared H100.", "rev-vdW-DF2 relaxation of a slab in our DFT code, 4 runs (164 atoms): 173 to 251 s each on 16 vCPUs (Intel Xeon).", "rev-vdW-DF2 single point on a slab in our DFT code, with a search for lower electronic states, 3 runs (164 to 179 atoms): 67 to 1,914 s each on 16 vCPUs (AMD EPYC, Intel Xeon).", "a search for a fragment's poses with the learned potential PET-MAD (143 atoms): 3,067 s on 16 vCPUs (AMD EPYC).", "a search for a step's saddles with the learned potential PET-MAD, 2 runs (143 to 179 atoms): 4,379 to 4,440 s each on 16 vCPUs (AMD EPYC).", "a search for a fragment's poses among spectators with the learned potential PET-MAD (179 atoms): 2,434 s on 16 vCPUs (Intel Xeon).", "rev-vdW-DF2 search for a saddle and its ends in our DFT code, with the learned potential PET-MAD choosing the steps (179 atoms): 2,344 s on 16 vCPUs (AMD EPYC).", "r²SCAN+rVV10 single point on a slab in our DFT code, with a search for lower electronic states, 2 runs (164 to 179 atoms): 281 to 449 s each on 16 vCPUs (AMD EPYC, Intel Xeon).", "optB88-vdW single point on a slab in our DFT code, with a search for lower electronic states, 2 runs (164 to 179 atoms): 60 to 109 s each on 16 vCPUs (AMD EPYC, Intel Xeon).", "RPBE single point on a slab in our DFT code, with a search for lower electronic states, 2 runs (164 to 179 atoms): 49 to 115 s each on 16 vCPUs (AMD EPYC, Intel Xeon).", "rev-vdW-DF2 force constants of an adsorbate by finite differences in our DFT code, 3 runs (179 atoms): 960 to 2,626 s each on 16 vCPUs (AMD EPYC, Intel Xeon)."]}